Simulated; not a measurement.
{"formula": "SrNi3Ga2", "space_group": "P6/mmm", "property": "orbital make-up of the electronic states", "method": {"name": "r²SCAN, with Löwdin's projections of the states", "program": "our DFT code", "known_error": "In our tests on 61 crystals, our DFT code and VASP agreed within 0.05 eV on a centre and 1 point on a share nine times in ten, but another choice of orbitals often changes a share by 10 to 60% of itself, and typically moves a centre by 0.1 eV, or by 0.3 for an early metal's d and 0.7 for a metal's p."}, "notes": ["Our DFT code projects the states on free atoms' orbitals, made orthogonal by Löwdin's method, and our own script averages over energy, so counts and shares are approximate.", "A shell's centre is the mean energy of the middle 80% of its filled states, over all its element's atoms, and its marks are the means around their 10% and 90% points. Its count includes its share of the bonds, so a formally empty shell has one too.", "Energies are from the Fermi level, and states are counted down to −12 eV, or −17 for Ga 4s and Ga 4p. A shell may have gaps between its marks, so its centre is a mean and needn't be a level. Weight in a distant band can pull a mark far out, and the centre too.", "Densities of states are of both spins, and are converged to about 5%, except beside narrow peaks and in dips. Those at the Fermi level are averaged over about 0.1 eV, so beside a steep edge they take in its tail.", "The rest of the states lies in shells that aren't named, such as most elements' outer s, or in no orbital, as between the atoms. Most metals' empty p shells aren't projected on, so their neighbours' counts and shares take in part of that weight.", "The empty d shell of Sr is projected on for the shares, and not for the counts.", "The d shell of Sr is wide enough to take in part of the neighbours' states, so its weight at the Fermi level can be too high."], "structure": {"cell": {"a": 5.369, "c": 3.755}, "sites": [["Sr", "1a", 0, 0, 0], ["Ni", "3g", 0.5, 0, 0.5], ["Ga", "2c", "1/3", "2/3", 0]], "relaxed_in": "r²SCAN", "starting_structure": "a calculated one from the Open Quantum Materials Database"}, "values": {"filled_shells": {"Ni 3d": {"electrons_per_atom": 8.9, "centre_eV": -1.84, "lower_mark_eV": -3.1, "upper_mark_eV": -1.0}, "Ga 4s": {"electrons_per_atom": 1.3, "centre_eV": -6.91, "lower_mark_eV": -9.0, "upper_mark_eV": -2.6}, "Ga 4p": {"electrons_per_atom": 2.5, "centre_eV": -3.24, "lower_mark_eV": -6.5, "upper_mark_eV": -0.8}}, "states_at_the_fermi_level_per_eV_per_atom": 0.25, "mean_states_per_eV_per_atom_in_ranges_from_the_fermi_level": {"−1.5 to 0 eV": 1.26, "−0.3 to 0 eV": 0.35, "0 to 0.3 eV": 0.28, "0 to 1.5 eV": 0.48}, "shares_at_the_fermi_level_percent": {"Ni 3d": 50, "Ga 4p": 30, "Sr 4d": 8, "Ga 4s": 4, "the rest": 8}, "states_at_the_fermi_level_per_eV_per_atom_of_its_element": {"Sr 4d": 0.12, "Ni 3d": 0.25, "Ga 4s": 0.032, "Ga 4p": 0.22}}, "ground_state": {"method": "r²SCAN", "program": "our DFT code", "energy_above_hull_meV_per_atom": 0, "magnetic_order": "none"}, "notes_on_the_results": {"notes": ["Within 1.5 eV of the Fermi level the density of states, per eV and atom and averaged over about 0.1 eV, is highest (3.39) at −1.30 eV. It stays above half of that from −2.53 to −1.07 eV, which reaches beyond those 1.5 eV. Within 1.5 eV of the Fermi level it is lowest (0.24) at +0.05 eV."]}, "run_times": {"this_property": ["Our DFT code, r²SCAN single point with density of states, 2 runs (6 atoms, 640 k-points, 3,528-point k-mesh for the density of states): 30 to 34 s each on 4 vCPUs (AMD EPYC).", "Of these, the runs added for the analysis of the shells (methods run: r²SCAN) used 2.3 vCPU-minutes.", "Of these, the runs added for the analysis of the Fermi level (methods run: r²SCAN) used 2.0 vCPU-minutes.", "A calculation may also rest on runs that weren't added for it."]}}